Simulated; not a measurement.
{"formula": "K2TlUTe4", "space_group": "P2/m", "property": "band gap", "method": {"name": "HSE06, without phonons or spin–orbit coupling", "program": "dft", "known_error": "In our tests HSE06 left no gap in two magnets that are measured to have one of about 1 eV or more."}, "notes": ["The calculation keeps the crystal's symmetry, so it could miss a gap that needs orbitals or charges to order, or atoms to pair.", "The remaining notes are on the crystal's structure and ground state.", "A partly filled 5f shell has several states in r²SCAN, and a calculation can end in one that is up to 0.1 eV per atom above the lowest, with another gap and another ranking of the magnetic orders. In our tests, r²SCAN's volumes for metals with moments on uranium ran from 4% too small to 7% too large.", "DFT can miss strong correlation in the 5f bands of uranium, so the real states at the Fermi level may be quite different.", "r²SCAN+rVV10 can give a metal moments that are too large, or that the real one lacks, and can choose the wrong order."], "caution": "Some of these results are doubtful; see the notes after them.", "values": {"band_gap_eV": 0.0}, "structure": {"cell": {"a": 8.387, "b": 4.538, "c": 8.122, "beta": 107.7}, "sites": [["K", "1a", 0, 0, 0], ["K", "1f", 0, 0.5, 0.5], ["Tl", "1e", 0.5, 0.5, 0], ["U", "1g", 0.5, 0, 0.5], ["Te", "2m", 0.2882, 0, 0.7377], ["Te", "2n", 0.2887, 0.5, 0.2805]], "relaxed_in": "r²SCAN+rVV10", "starting_structure": "a calculated one from the Alexandria database"}, "ground_state": {"method": "r²SCAN+rVV10", "program": "dft", "energy_above_hull_meV_per_atom": 49, "band_gap_eV": 0.0, "band_gap_with_spin_orbit_eV": 0.0, "magnetic_order": "antiferromagnetic", "kind_of_order_is_decided_in_this_method": false}, "notes_on_the_results": {"notes": ["HSE06's state is the lower of two that were found with the d or f orbitals filled differently, by 3 meV per atom.", "The remaining notes are on the crystal's structure and ground state.", "The ground state's moments on uranium are the spins alone, without the orbital moments that spin–orbit coupling brings. The real moments on uranium, and their order, may be quite different, and in many such metals they vanish.", "The magnetic order is undecided, since the lowest states are too close to rank with confidence."]}, "run_times": {"this_property": ["HSE06 single point with band energies, 2 runs (16 atoms, 30 k-points, bands at 10 k-points, spin-polarised): 52 min to 3.1 h each on 32 vCPUs (Intel Xeon).", "PBEsol+U single point, 3 runs (16 atoms, 6 k-points, spin-polarised): 27 s to 5.0 min each on 4 vCPUs (Intel Xeon), summing to 6.1 min.", "PBEsol+U search for the lowest filling of the orbitals (16 atoms, 6 k-points, spin-polarised, light settings): 13 min on 4 vCPUs (Intel Xeon).", "Together these used 127 vCPU-hours."]}}